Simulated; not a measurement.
{"formula": "CaHfTiIr2", "space_group": "I-4m2", "property": "electric field gradients and quadrupole couplings", "method": {"name": "r²SCAN", "program": "dft", "known_error": "These runs use's own PAW data, which differ from the ground state's."}, "notes": ["The gradients are for atoms at rest. Vzz is the tensor's principal value of largest size. A coupling is the size of eQVzz/h, for the isotope's tabulated quadrupole moment Q (Stone, IAEA, INDC(NDS)-0833, 2021).", "Spin–orbit coupling is left out, which can move the gradients at and beside Hf and Ir. In our tests it moved some heavy elements' by next to nothing, and Bi's in Bi₂Se₃ by over half."], "caution": "Some of these results are doubtful; see the notes after them.", "structure": {"cell": {"a": 4.332, "c": 11.029}, "sites": [["Ca", "2a", 0, 0, 0], ["Hf", "2c", 0, 0.5, 0.25], ["Ti", "2d", 0, 0.5, 0.75], ["Ir", "4e", 0, 0, 0.3826]], "relaxed_in": "r²SCAN", "starting_structure": "a calculated one from the Alexandria database"}, "values": {"sites": {"Ca": {"Vzz_1e21_V_per_m2": 1.56, "asymmetry": 0.0, "isotope": "43Ca", "quadrupole_coupling_size_MHz": 1.54, "highest_NQR_line_MHz": 0.33}, "Hf": {"Vzz_1e21_V_per_m2": 19.0, "asymmetry": 0.0, "isotope": "177Hf", "quadrupole_coupling_size_MHz": 1545, "highest_NQR_line_MHz": 331}, "Ti": {"Vzz_1e21_V_per_m2": 2.94, "asymmetry": 0.0, "isotope": "49Ti", "quadrupole_coupling_size_MHz": 17.6, "highest_NQR_line_MHz": 3.77}, "Ir": {"Vzz_1e21_V_per_m2": -29.1, "asymmetry": 0.1, "Vzz_axis": "along c (towards a neighbouring Ir)", "isotope": "191Ir", "quadrupole_coupling_size_MHz": 574, "highest_NQR_line_MHz": 287}}}, "ground_state": {"method": "r²SCAN", "program": "dft", "energy_above_hull_meV_per_atom": 30, "magnetic_order": "none"}, "notes_on_the_results": {"notes": ["By Löwdin's projections in the DFT code, Ir's d orbitals hold 8.06 electrons, and dxy + dx²−y² − (dxz + dyz)/2 − dz² is +0.07, with z along the axis of Vzz. These counts move charge from anions to cations, so they compare only between sites with like neighbours, and to about 0.03 electron. A positive imbalance makes Vzz more positive, but uneven p orbitals, which aren't counted, often outweigh it.", "The gradient at Ir is less sure than the known error says.", "At Ca, Hf and Ti, a coarser mesh of k-points may change the gradient by up to a quarter, or by 0.04 × 10²¹ V/m² where it is small."]}, "run_times": {"this_property": ["r²SCAN single point with electric field gradients (5 atoms, 4,000 k-points): 1.8 min on 4 vCPUs (Intel Xeon).", "r²SCAN single point with electric field gradients on a coarser k-mesh as a check (5 atoms, 1,944 k-points): 33 s on 4 vCPUs (Intel Xeon).", "r²SCAN single point (5 atoms, 864 k-points): 29 s on 4 vCPUs (AMD EPYC).", "Together these used 11 vCPU-minutes."]}}